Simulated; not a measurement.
{"formula": "CsAg7S4", "space_group": "P4/n", "property": "band gap", "method": {"name": "HSE06, without phonons or spin–orbit coupling, but for the values that name the coupling", "program": "dft", "known_error": "In our tests on 80 compounds of Cu or Ag, HSE06 missed the measured gap by 0.35 eV on average, and was usually too narrow."}, "values": {"band_gap_eV": 1.35, "gap_type": "direct", "valence_top_at": "Γ", "conduction_bottom_at": "Γ", "least_direct_gap_eV": 1.35, "band_gap_with_spin_orbit_eV": 1.35}, "structure": {"origin_choice": 2, "cell": {"a": 11.223, "c": 8.444}, "sites": [["Cs", "2c", 0.25, 0.25, 0.1176], ["Cs", "2c", 0.25, 0.25, 0.6219], ["Ag", "4d", 0, 0, 0], ["Ag", "8g", 0.0198, 0.5395, 0.6614], ["Ag", "8g", 0.109, 0.7101, 0.387], ["Ag", "8g", 0.1148, 0.7315, 0.8796], ["S", "8g", 0.0048, 0.8048, 0.6274], ["S", "8g", 0.011, 0.8103, 0.1355]], "relaxed_in": "r²SCAN", "starting_structure": "a measured one from the Crystallography Open Database"}, "ground_state": {"method": "r²SCAN", "program": "dft", "energy_above_hull_meV_per_atom": 6, "band_gap_eV": 0.81, "magnetic_order": "none"}, "notes_on_the_results": {"notes": ["Spin–orbit coupling doesn't change the gap in r²SCAN on this structure, and so is taken not to change HSE06's."]}, "run_times": {"this_property": ["HSE06 single point with band energies (48 atoms, 4 k-points, bands at 3 k-points): 31 s on 32 vCPUs (AMD EPYC).", "r²SCAN+SOC single point with band energies (48 atoms, 16 k-points, with a search for the band edges over many further k-points): 1.9 min on 16 vCPUs (Intel Xeon).", "Together these used 47 vCPU-minutes.", "Of these, the runs added for a study of the band edges with spin–orbit coupling (methods run: r²SCAN+SOC) used 30 vCPU-minutes.", "A calculation may also rest on runs that weren't added for it."]}}